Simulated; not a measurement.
{"formula": "Ca3Pt4Zn4", "space_group": "Immm", "property": "electric field gradients and quadrupole couplings", "method": {"name": "r²SCAN", "program": "dft", "known_error": "These runs use's own PAW data, which differ from the ground state's."}, "notes": ["The gradients are for atoms at rest. Vzz is the tensor's principal value of largest size. A coupling is the size of eQVzz/h, for the isotope's tabulated quadrupole moment Q (Stone, IAEA, INDC(NDS)-0833, 2021). A site's number counts its element's sites in the structure's order.", "Spin–orbit coupling is left out, which can move the gradients at and beside Pt. In our tests it moved some heavy elements' by next to nothing, and Bi's in Bi₂Se₃ by over half."], "caution": "Some of these results are doubtful; see the notes after them.", "structure": {"cell": {"a": 4.194, "b": 7.153, "c": 13.917}, "sites": [["Ca", "2a", 0, 0, 0], ["Ca", "4j", 0.5, 0, 0.3764], ["Pt", "4h", 0, 0.1892, 0.5], ["Pt", "4i", 0, 0, 0.2212], ["Zn", "8l", 0, 0.3083, 0.3271]], "relaxed_in": "r²SCAN", "starting_structure": "a calculated one from the Alexandria database"}, "values": {"sites": {"Ca1": {"Vzz_1e21_V_per_m2": -0.34, "asymmetry": 0.63, "isotope": "43Ca", "quadrupole_coupling_size_MHz": 0.336, "highest_NQR_line_MHz": 0.069}, "Ca2": {"Vzz_1e21_V_per_m2": 2.7, "asymmetry": 0.87, "isotope": "43Ca", "quadrupole_coupling_size_MHz": 2.67, "highest_NQR_line_MHz": 0.525}, "Pt1": {"Vzz_1e21_V_per_m2": 22.6, "asymmetry": 0.09, "Vzz_axis": "along a"}, "Pt2": {"Vzz_1e21_V_per_m2": 13.5, "asymmetry": 0.12, "Vzz_axis": "along c"}, "Zn": {"Vzz_1e21_V_per_m2": -1.79, "asymmetry": 0.26, "isotope": "67Zn", "quadrupole_coupling_size_MHz": 5.29, "highest_NQR_line_MHz": 1.57}}}, "ground_state": {"method": "r²SCAN", "program": "dft", "energy_above_hull_meV_per_atom": 35, "magnetic_order": "none"}, "notes_on_the_results": {"notes": ["By Löwdin's projections in the DFT code, Pt1's d orbitals hold 9.30 electrons, and dxy + dx²−y² − (dxz + dyz)/2 − dz² is −0.04, with z along the axis of Vzz; Pt2's d orbitals hold 9.36 electrons, and dxy + dx²−y² − (dxz + dyz)/2 − dz² is −0.04, with z along the axis of Vzz. These counts move charge from anions to cations, so they compare only between sites with like neighbours, and to about 0.03 electron. A positive imbalance makes Vzz more positive, but uneven p orbitals, which aren't counted, often outweigh it.", "The gradient at Pt1 and Pt2 is what is left of large parts that cancel.", "At Ca1, Ca2 and Zn, a coarser mesh of k-points may change the gradient by up to a quarter, or by 0.04 × 10²¹ V/m² where it is small.", "We haven't compared a gradient at Pt1 and Pt2 with measurement, so the known error doesn't cover it.", "Where the asymmetry is near 1, Vzz's sign and axis say little."]}, "run_times": {"this_property": ["r²SCAN single point with electric field gradients (11 atoms, 1,024 k-points): 2.1 min on 4 vCPUs (Intel Xeon).", "r²SCAN single point with electric field gradients on a coarser k-mesh as a check (11 atoms, 432 k-points): 31 s on 4 vCPUs (Intel Xeon).", "r²SCAN single point (11 atoms, 432 k-points): 39 s on 4 vCPUs (AMD EPYC).", "Together these used 13 vCPU-minutes."]}}